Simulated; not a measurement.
{"formula": "Mg3(PO4)2", "space_group": "P2_1/c", "property": "relaxed structure and ground state", "method": {"name": "LDA", "program": "dft", "in_general": "The crystal is relaxed with density functional theory in a plane-wave PAW code, using LDA, the local density approximation, with spin. DFT starts from a learned potential's guess (PET-MAD or PET-OMat) where that lies near the starting structure, and from the starting structure too where the guess goes far. A few collinear magnetic orders are tried wherever a moment survives, and the relaxation keeps the starting symmetry unless such an order lowers it. All this is at 0 K, for perfectly ordered crystals, without zero-point energy, spin–orbit coupling, a Hubbard U or long-range dispersion forces.", "caveats": ["Its PAW files were made for PBE, and in tests two programs' LDA formation energies typically differed by 0.01 eV per atom, and by 0.02 in oxides."]}, "values": {"volume_Å3_per_atom": 11.79, "density_g_per_cm3": 2.85, "formation_energy_eV_per_atom": -2.95, "band_gap_eV": 5.25, "least_direct_gap_eV": 5.28, "magnetic_order": "none"}, "structure": {"cell": {"a": 5.05, "b": 8.105, "c": 8.749, "beta": 121.11}, "sites": [["Mg", "2a", 0, 0, 0], ["Mg", "4e", 0.0088, 0.1432, 0.6075], ["P", "4e", 0.3402, 0.6954, 0.3025], ["O", "4e", 0.1846, 0.6335, 0.7398], ["O", "4e", 0.1956, 0.5738, 0.1451], ["O", "4e", 0.2627, 0.645, 0.4441], ["O", "4e", 0.311, 0.199, 0.1204]], "relaxed_in": "LDA", "starting_structure": "a measured one from the Crystallography Open Database", "before_relaxation": {"space_group": "P2_1/c", "cell": {"a": 5.071, "b": 8.282, "c": 8.832, "beta": 120.93}, "sites": [["Mg", "2a", 0, 0, 0], ["Mg", "4e", 0.0175, 0.1432, 0.6095], ["P", "4e", 0.3359, 0.6946, 0.3004], ["O", "4e", 0.1878, 0.6371, 0.7408], ["O", "4e", 0.1914, 0.5759, 0.1455], ["O", "4e", 0.2599, 0.6446, 0.4411], ["O", "4e", 0.3226, 0.1995, 0.1262]]}}, "measured": ["Measured at 296 K: a = 5.071 Å, b = 8.282 Å, c = 8.832 Å and β = 120.93° (Hong et al., Acta Crystallographica C, 2010; COD 2017953). The relaxed volume is 3.6% smaller. In the measured cell, the relaxed fractional coordinates put every atom within 0.06 Å of its measured place."], "notes_on_the_results": {"notes": ["Relaxed Mg₃(PO₄)₂: space group P2_1/c, 26 atoms in the primitive cell, 11.79 Å³ per atom, 2.85 g/cm³", "Neighbours: Mg1 has 6 O (2 at 2.01, 2 at 2.10 and 2 at 2.11 Å) [MgO₆ octahedron, angles 81 to 99°]. Mg2 has 5 O at 1.94 to 2.10 Å. P has 4 O (1 at 1.53, 2 at 1.54 and 1 at 1.55 Å). O1, O2, O3 and O4 have 1 P at 1.53 to 1.55 Å and 2 Mg at 1.94 to 2.11 Å. The shortest Mg–Mg distance is 2.96 Å.", "Formation energy: −2.950 eV per atom, from hcp Mg (space group P6_3/mmc), black P (space group Cmce; measured enthalpies usually start from red P or else from white P, which lies higher) and O₂ molecules.", "Magnetism: no moments survive from a start with parallel spins.", "Band gap (LDA): 5.25 eV, indirect, from a point near k = (0, 0, 0.33) to Γ. At their nearest, the two edges' k-points lie 0.28 Å⁻¹ apart. The least direct gap is 5.28 eV, at Γ. Here k is in the reciprocal axes of the conventional cell."]}, "run_times": {"this_calculation": ["LDA single point (26 atoms, 36 k-points, spin-polarised): 22 s on 4 vCPUs (AMD EPYC).", "LDA single point (26 atoms, 144 k-points): 7 s on 16 vCPUs (AMD EPYC).", "LDA relaxation (26 atoms, 36 k-points, 6 steps): 23 s on 16 vCPUs (AMD EPYC).", "LDA single point with band energies (26 atoms, 36 k-points, bands at 112 k-points): 12 s on 16 vCPUs (AMD EPYC).", "LDA single point with band energies (26 atoms, 36 k-points, bands at 21 k-points): 8 s on 4 vCPUs (AMD EPYC).", "Together these used 13 vCPU-minutes."]}}